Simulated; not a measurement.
{"formula": "MoNi12Sn3", "space_group": "P4/mmm", "property": "Mössbauer parameters", "of": {"nucleus": "119Sn"}, "method": {"name": "r²SCAN", "program": "dft", "known_error": "In our tests its isomer shifts missed 27 measured ones by 0.12 mm/s on average, and its splittings were typically a quarter off, and too large for tin(II)."}, "notes": ["The parameters are for atoms at rest. Velocities are for the γ ray of 23.87 keV. The splitting has the sign of eQVzz, for the excited level's tabulated quadrupole moment Q of −132 mb (Stone, IAEA, INDC(NDS)-0833, 2021). A site's number counts its element's sites in the structure's order.", "The hyperfine field rests on the calculated magnetic order, leaves out its orbital and dipolar parts, and isn't given as a value. At Sb in Pd₂MnSb it was 15% too large (Phys. Rev. C 13, OSTI 7362589).", "The isomer shift is against CaSnO₃ or SnO₂, from the density at the nucleus by a straight line that is fitted to the measured shifts of 27 sites. How well it ranks similar crystals hasn't been tested.", "Spin–orbit coupling is left out, which can move the gradients at and beside Sn. In our tests it moved some heavy elements' by next to nothing, and Bi's in Bi₂Se₃ by over half.", "The gradients are those of the magnetic state, whose order, uneven filling of the orbitals or slight distortion can give a site a gradient or an asymmetry that the structure's symmetry forbids."], "caution": "The crystal's structure or ground state is in some doubt; see the notes after the results.", "structure": {"cell": {"a": 3.669, "c": 14.628}, "sites": [["Mo", "1a", 0, 0, 0], ["Ni", "1c", 0.5, 0.5, 0], ["Ni", "1d", 0.5, 0.5, 0.5], ["Ni", "2h", 0.5, 0.5, 0.2445], ["Ni", "4i", 0, 0.5, 0.1169], ["Ni", "4i", 0, 0.5, 0.373], ["Sn", "1b", 0, 0, 0.5], ["Sn", "2g", 0, 0, 0.2484]], "relaxed_in": "r²SCAN", "starting_structure": "a calculated one from the Alexandria database"}, "values": {"sites": {"Sn1": {"isomer_shift_mm_per_s": 1.38, "quadrupole_splitting_mm_per_s": 0.0, "Vzz_1e21_V_per_m2": -0.038, "asymmetry": 0, "Vzz_axis": "along c", "contact_hyperfine_field_T": null}, "Sn2": {"isomer_shift_mm_per_s": 1.36, "quadrupole_splitting_mm_per_s": -0.14, "Vzz_1e21_V_per_m2": 1.64, "asymmetry": 0, "Vzz_axis": "along c", "contact_hyperfine_field_T": null}}, "mean_isomer_shift_mm_per_s": 1.36}, "ground_state": {"method": "r²SCAN", "program": "dft", "energy_above_hull_meV_per_atom": 25, "magnetic_order": "ferromagnetic", "kind_of_order_is_decided_in_this_method": false}, "notes_on_the_results": {"notes": ["At Sn1 the calculation gives a contact hyperfine field of −0.9 T, counted as positive along the crystal's net spin moment.", "At Sn2 the calculation gives a contact hyperfine field of +0.8 T, counted as positive along the crystal's net spin moment.", "By Löwdin's projections, Sn1's valence shell holds 1.46 s and 3.05 p electrons, of which the p orbital along the axis of Vzz holds 1.02 electrons, and the two across it 1.01 each on average; Sn2's valence shell holds 1.45 s and 3.11 p electrons, of which the p orbital along the axis of Vzz holds 1.04 electrons, and the two across it 1.03 each on average. These counts move charge from anions to cations, so they compare only between sites with like neighbours, and to about 0.03 electron. In our tests an imbalance of under 0.2 electron followed the gradient poorly. In a few test crystals an s electron was worth about +3.6 mm/s of shift, and a p electron −0.4.", "The remaining notes are on the crystal's structure and ground state.", "The magnetic order is undecided, since the lowest states are too close to rank with confidence. DFT often gives a metal weak moments that the real one lacks, so this one's may not be real."]}, "run_times": {"this_property": ["r²SCAN single point with electric field gradients, 2 runs (16 atoms, spin-polarised): 68 s (484 k-points) and 95 s (864 k-points) on 16 vCPUs (Intel Xeon).", "r²SCAN single point (16 atoms, 1,296 k-points, spin-polarised): 90 s on 16 vCPUs (AMD EPYC).", "Together these used 67 vCPU-minutes."]}}